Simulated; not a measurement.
{"formula": "V3OF5", "space_group": "C2/m", "property": "electronic permittivity and Born charges", "method": {"name": "HSE06 perturbation theory, with the ions held, on the structure from r²SCAN+U (U = 1 eV on V), in its magnetic order and averaged over that order's domains", "program": "dft", "known_error": "In our tests of HSE06 on 15 magnetic insulators, beside four in which it gave no value or didn't finish, the electronic permittivity was typically 6% from the measured one, and no crystal's mean error was much over 10%, except in two compounds of Eu, whose values were 20 and 51% too high."}, "notes": ["The structure's stability wasn't tested in HSE06.", "The remaining notes are on the crystal's structure and ground state.", "In our tests on five chlorides and bromides, the gap in r²SCAN with a U was up to 1.5 eV too narrow. We have tested no fluoride, whose gap may be several eV too narrow.", "r²SCAN+U can choose the wrong magnetic order, or give one to a crystal that really has none."], "caution": "Some of these results are doubtful; see the notes after them.", "structure": {"cell": {"a": 9.179, "b": 6.804, "c": 7.313, "beta": 110.74}, "sites": [["V", "2a", 0, 0, 0], ["V", "2c", 0, 0, 0.5], ["V", "4i", 0.3153, 0, 0.3382], ["V", "4i", 0.3353, 0, 0.8309], ["O", "4i", 0.0964, 0, 0.2937], ["F", "4g", 0, 0.3013, 0], ["F", "4i", 0.2324, 0, 0.0368], ["F", "4i", 0.4457, 0, 0.6336], ["F", "8j", 0.1681, 0.1999, 0.663]], "relaxed_in": "r²SCAN+U (U = 1 eV on V)", "starting_structure": "a calculated one from the Alexandria database"}, "values": {"electronic_permittivity": null, "refractive_index": null, "principal_refractive_indices": null, "birefringence": null, "reflectance_below_the_gap": null, "electronic_polarisability_Å3_per_formula_unit": null, "electronic_permittivity_tensor": null, "born_charges_e": null}, "ground_state": {"method": "r²SCAN+U", "program": "dft", "energy_above_hull_meV_per_atom": 31, "magnetic_order": "antiferromagnetic"}, "notes_on_the_results": {"notes": ["The field's first k-mesh was too coarse, so HSE06's response is from a finer one.", "The numbers that follow are only as calculated, and are too unsure to count as results. The response to a field didn't converge with the k-points of our usual mesh, nor with those of a finer one.", "Electronic permittivity ε∞, with the ions held: 2.64 along b, and from 7.77 to 28.47 in the plane of a and c, with a mean of 12.96. Well below the gap and above the vibrations, the mean gives a refractive index of 3.600, and the birefringence is 3.710.", "Born charges in e, as means over directions, with their range over an element's sites: V −2.12 to +1.94, O +3.36, F −2.06 to −0.66.", "Where the gap without exact exchange is narrow or closed, as it is here, HSE06's electronic permittivity can be far off."]}, "run_times": {"this_property": ["HSE06 single point (36 atoms, 24 k-points, spin-polarised): 18 min on 16 vCPUs (Intel Xeon).", "HSE06 DFPT permittivity and Born charges with their ground state, 2 runs (36 atoms, spin-polarised): 3.1 h (24 k-points) and 9.4 h (90 k-points) on 32 vCPUs (Intel Xeon).", "PBEsol+U single point, 3 runs (36 atoms, spin-polarised): from 7 s (24 k-points) to 43 s (105 k-points) on 16 vCPUs, summing to 68 s.", "PBEsol+U search for the lowest filling of the orbitals (36 atoms, 8 k-points, spin-polarised, light settings): 61 s on 4 vCPUs (Intel Xeon).", "PBEsol+U single point with band energies, 2 runs (36 atoms, 105 k-points, spin-polarised): 59 s (bands at 38 k-points) and 3.9 min (bands at 188 k-points) on 16 vCPUs.", "Together these used 406 vCPU-hours."]}}